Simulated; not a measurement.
{"formula": "LiCaTmF6", "space_group": "P4_2nm", "property": "point defect", "of": {"defect": "Ca vacancy"}, "method": {"name": "r²SCAN supercell at one k-point, searched from several starting structures in PBEsol, corrected for its size, and set against HSE06's band edges", "program": "VASP 6.6.1, with our DFT code for the band edges and the permittivity, and pydefect 0.10.1 for the correction"}, "notes": ["Charges from +2 to −2 were calculated, in a supercell of 72 atoms whose images lie 10.0 Å apart. There, at one mean-value k-point, away from Γ, VASP relaxed 29 defect structures with PBEsol, and then, with r²SCAN, the best at each charge that the defect held. A relaxation stops, often at its first step in the second functional, once it is predicted to gain under 4 meV more in the first or 8 meV in the second, and that gain is counted. One that runs out of steps may have up to 50 meV left. The size correction (after Kumagai and Oba) uses a static permittivity of 7.3 to 8.4 by axis.", "The remaining notes are on the crystal's structure and ground state.", "Tm is calculated as trivalent, with its 4f electrons held in the core, so their moment and levels are left out. Its PAW file is pslibrary's, regenerated with an added f projector that was set by agreement with VASP.", "Tm's empty 4f level may really lie below the conduction band, and narrow the gap.", "The gap in r²SCAN is usually too narrow, unless a real 4f level lies inside it."], "caution": "Some of these results are doubtful; see the notes after them.", "structure": {"cell": {"a": 4.992, "c": 10.065}, "sites": [["Li", "2a", 0, 0, 0], ["Ca", "2a", 0, 0, 0.3307], ["Tm", "2a", 0, 0, 0.6644], ["F", "4c", 0.1859, 0.1859, 0.8314], ["F", "4c", 0.1982, 0.1982, 0.1565], ["F", "4c", 0.2022, 0.2022, 0.5066]], "relaxed_in": "r²SCAN", "starting_structure": "a calculated one from the Alexandria database"}, "values": {"stable_charges": null, "transition_levels": null, "formation_energy_with_fermi_level_at_valence_band_top_eV": null, "formation_energy_with_fermi_level_in_mid_gap_eV": null}, "ground_state": {"method": "r²SCAN", "program": "our DFT code", "energy_above_hull_meV_per_atom": 112, "magnetic_order_without_4f_moments": "none"}, "notes_on_the_results": {"notes": ["The band edges are HSE06's, by our DFT code, 9.3 eV apart. Aligned by the mean electrostatic potential, HSE06's valence-band top lies 1.05 eV below r²SCAN's, and its conduction-band bottom 0.35 eV above r²SCAN's, whose gap is 7.84 eV with the supercell's settings. The 4f electrons of Tm are held in the core, so any band edge, level or trapping that they would bring is left out. Unless it is said below, a deep level stays put while those edges move, so its depth changes by that edge's shift.", "The defect's levels aren't settled, since at a charge of +2, +1 and 0 the whole cell rearranged. Started from the same rearrangement, the perfect supercell gains nothing that matters in PBEsol, so the rearrangement is the defect's own, and reaches too far for this cell.", "The study goes on without counting those runs of the defect, so none of the numbers below is settled. That leaves no calculated state at a charge of +2, though one there may be stable. It may lie far lower, so any formation energy below may be far too high, and any charge beyond those that were calculated is a guess. As the Fermi level rises through the gap, the defect's charge goes from 0 to −1, then −2. (0/−1) isn't settled: at a charge of 0, a state that holds its hole may be missing. (−1/−2) lies 3.75 eV above the valence-band top and 5.50 eV below the conduction-band bottom: its hole traps itself on a single F (one with 1 Li and 1 Tm neighbours). That comes from the closed shell's own orbital, counted from the band edge, which avoids the self-interaction that spreads such a carrier. This level moves with that edge, so HSE06's shift is no part of its depth. It isn't known whether the defect can turn positive.", "At a charge of −2, its 6 nearest F (at first 2.22 to 2.27 Å away) move by up to 0.4 Å outwards. At a charge of −1 the defect has the trapped hole. 88% of its orbital is on one F, with 11% on another F nearby. The first F's bond to Li, of 1.92 Å, lengthens by 0.59 Å, and its bond to Tm, of 2.05 Å, lengthens by 0.35 Å. The F moves 0.31 Å relative to those neighbours.", "Formation energy, not settled: −1.46 eV with the Fermi level in mid-gap (3.79 eV or less at the valence-band top and −10.71 eV at the conduction-band bottom), under the conditions of growth that favour the defect most, with a chemical potential, counted from the element at 0 K, of −10.55 eV for Ca, in equilibrium with F₂ gas at 1000 K and 1 bar and solid CaF₂ from the Materials Project. Under the conditions that favour it least, it costs 10.05 eV more. Where the energy is below zero, the defect would form until it had moved the Fermi level. These energies put the crystal 112 meV per atom above its competing phases of other formulas, so it is taken as level with them, which narrows the chemical potentials' range or fixes them.", "At a charge of −1 the defect can capture an electron from the conduction-band bottom, which frees 5.50 eV. Its luminescence isn't settled, since its levels aren't, so these numbers are only for information. The atoms then move, by 16.2 amu^½ Å in mass-weighted distance, and give 2.64 eV to phonons, so the emission peaks at 2.86 eV. Of that relaxation, 0.62 eV is the correction for the cell's size, mostly for the ions' polarisation beyond it. The motion and its forces are only those within the cell. By the forces that set off that motion, the phonons' mean energy is 36 meV, and so the Huang–Rhys factor is 74. That makes the band 0.72 eV wide at half its height in the cold, and 0.93 eV at 300 K. The two states' parabolas cross 0.77 eV up, which is the classical barrier to capture without light. Any error in HSE06's gap passes into these energies.", "At a charge of +2, +1 and 0 at least one starting structure didn't settle, or rearranged the whole cell, and is left out. At a charge of 0 or above, the vacancy's holes can bond the anions around it in many ways. So further starting structures brought those anions together, or moved one towards the empty site. The most promising new structures, if any, were also relaxed in r²SCAN, and count where it finds them clearly lower. A still lower one isn't ruled out.", "These further numbers aren't settled. States at a charge of +2 and 0 aren't counted, since the whole cell rearranged. If they are counted, then by r²SCAN's own states, at +2, +1, 0, −1 and −2, without the trapped one, (+2/0) lies 0.85 eV above the valence-band top, (0/−2) lies 2.63 eV above the valence-band top and the metastable (0/−1) lies 3.32 eV above the valence-band top."], "on_the_method": {"known_error": "This sort of defect wasn't checked systematically, but donors' levels deeper than 0.1 eV were 0.4 eV from measured ones on average, and anion vacancies' 0.6 eV; formation energies were 0.5 eV off for Schottky and Frenkel pairs, nearly all in halides, and a like calculation of neutral oxygen vacancies was 0.8 eV off."}}, "run_times": {"this_property": ["Our DFT code, r²SCAN single point (18 atoms, 75 k-points): 27 s on 4 vCPUs (Intel Xeon).", "Our DFT code, HSE06 single point (18 atoms, 18 k-points): 24 s on 16 vCPUs (Intel Xeon).", "Our DFT code, r²SCAN single point with band energies (18 atoms, 64 k-points, bands at 4 k-points): 14 s on 4 vCPUs (Intel Xeon).", "Our DFT code, r²SCAN DFPT Γ-point phonons, permittivity and Born charges with their ground state (18 atoms, 75 k-points): 9.6 min on 16 vCPUs (Intel Xeon).", "pydefect, finite-size charge corrections, 30 runs: 2 to 5 s each on 4 vCPUs, summing to 85 s.", "Its runs, timed or not, include those on the perfect crystal, and any on an element, but not those behind its hull of competing phases."]}}